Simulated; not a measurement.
{"material": "amorphous Y₀.₈Zr₀.₂O₁.₆ on Si", "family": "amorphous insulators on silicon, germanium and other cubic channels", "design": {"channel": "Si", "host": "Y", "guest": "Zr", "share": 0.2, "nitrogen": 0}, "what": "one periodic stack of amorphous Y₀.₈Zr₀.₂O₁.₆ and Si(001), with two interfaces", "formula": "Y32Zr8O80Si88", "method": "A stack is periodic, with two abrupt interfaces on Si(001), and has no native oxide, interlayer, hydrogen or fixed charge. The insulator has just enough extra anions to take the electrons of the faces' cut bonds. The insulator was melted and quenched between the faces by the learned potential PET-MAD, with every mass set to 25 u, under restraints that keep the channel whole, its back bonds free of anions, the anions apart and the film unpolarised. Then r²SCAN relaxed it for up to about eight steps at one k-point, with the channel's inner planes held, and lined up the two sides by the potentials at their atoms. The insulator's edges are medians over 6 cells of the glass alone, which PET-MAD quenched and r²SCAN relaxed. They are from PBE0 with 1/ε∞ of exact exchange, in one snapshot of PET-MAD's zero-point and 300 K vibrations. The channel's edges are HSE06's at r²SCAN's lattice, with the valence edge raised as spin–orbit coupling raises r²SCAN's. The code is our DFT code, but for the channel's lattice and spin–orbit shift and the glass's ε∞, which are VASP's.", "check_against_measurements": {"summary": "This method failed its check, against internal photoemission from one group on 12 channels and photoemission from seven groups on silicon. Between channels, a change in the insulator's conduction edge over the channel's valence edge was 0.68 eV off (root mean square), where 0.5 was allowed and predicting no change gives 0.70. A change of insulator was 0.69 eV off for electrons, against 0.64, and 0.87 for holes, against 0.92. Without silica, both were about twice as far off as predicting no change. Against internal photoemission, the conduction edges of insulators other than silica lay 0.5 eV too low on silicon, on average, and 0.5 eV too high on germanium. Barriers for holes were 0.7 eV too high on average, and Al₂O₃'s and HfO₂'s on silicon 0.9 to 2.3 eV too high. Nine of the alloy channels weren't compared, SiGe among them. The channel's gap, which the barrier for electrons subtracts, is unchecked, as are the density, the permittivity and the bonds.", "properties": {}}, "caveats": ["The potential feels no long-range field, and it sets where the ions near the interface end up, and so the interface's dipole. Melting eight pairs again in r²SCAN moved their mean barriers by up to 0.7 eV, and the standard errors leave that out.", "A stack has a gap if r²SCAN gives it over 0.3 eV at its one k-point. The others are averaged in, and the mean is unsound if they are the majority.", "By our own rule, a cell is partly crystallised if its cations' strongest Bragg peak is over half a perfect crystal's. Glassy ones have 0.15 to 0.4 of it, and some lie between.", "The hybrid's gaps of these glasses can miss those of real films by about 2 eV either way. Silica's is 9.9 eV against a measured 8.9 (Afanas'ev and Stesmans, 2000)."], "against_photoemission": "This very pair wasn't compared. In the check's Y₂O₃ on Si, the insulator's conduction edge over the channel's valence edge is 0.13 eV below the median of 2 series of measurements (whose values span 0.4 eV), and the barrier for holes is 0.14 eV below the median of 2 series of measurements (whose values span 0.8 eV). This design may miss by another amount.", "this_stack": {"electron_barrier_ev": 1.664, "hole_barrier_ev": 2.825, "r2scan_gap_at_one_k_point_ev": 1.098}, "mean_of_all_stacks": {"electron_barrier_ev": 1.577, "hole_barrier_ev": 2.912, "percent_with_a_gap": 100.0}, "partly_crystallised": false, "strongest_bragg_peak_of_the_cations": 0.383, "mean_atom_of_the_channel_faces": {"bonds_to_insulator_anions": 2.0, "bonds_to_insulator_cations": 0.0, "bonds_along_the_face": 0.0, "share_with_under_four_bonds": 0.0}, "largest_force_left_ev_angstrom": 0.055, "quench_ps": 13.8, "structure_from_learned_potential": {"lattice_angstrom": [[10.88, 0.0, 0.0], [0.0, 10.88, 0.0], [0.0, 0.0, 30.302]], "sites_fractional": [["Si", 0.975, 0.9751, 0.4484], ["Si", 0.2692, 0.262, 0.4519], ["Si", 0.0233, 0.5313, 0.4583], ["Si", 0.2321, 0.7343, 0.442], ["Si", 0.5184, 0.0255, 0.4544], ["Si", 0.714, 0.2487, 0.461], ["Si", 0.4694, 0.4787, 0.4559], ["Si", 0.7665, 0.7696, 0.4399], ["Si", 0.1213, 0.3767, 0.4109], ["Si", 0.3779, 0.1268, 0.4056], ["Si", 0.1174, 0.8754, 0.4011], ["Si", 0.3751, 0.6179, 0.4038], ["Si", 0.6177, 0.3783, 0.4087], ["Si", 0.8671, 0.1367, 0.4121], ["Si", 0.6195, 0.8853, 0.4037], ["Si", 0.8852, 0.6234, 0.4043], ["Si", 0.9979, 0.2514, 0.3635], ["Si", 0.2514, 0.0017, 0.36], ["Si", 0.9989, 0.7479, 0.3568], ["Si", 0.2458, 0.4947, 0.3603], ["Si", 0.5015, 0.2521, 0.3599], ["Si", 0.7518, 0.0086, 0.3609], ["Si", 0.4992, 0.7501, 0.3602], ["Si", 0.7495, 0.4986, 0.3619], ["Si", 0.125, 0.125, 0.3142], ["Si", 0.375, 0.375, 0.3142], ["Si", 0.125, 0.625, 0.3142], ["Si", 0.375, 0.875, 0.3142], ["Si", 0.625, 0.125, 0.3142], ["Si", 0.875, 0.375, 0.3142], ["Si", 0.625, 0.625, 0.3142], ["Si", 0.875, 0.875, 0.3142], ["Si", 0.0, 0.0, 0.2693], ["Si", 0.25, 0.25, 0.2693], ["Si", 0.0, 0.5, 0.2693], ["Si", 0.25, 0.75, 0.2693], ["Si", 0.5, 0.0, 0.2693], ["Si", 0.75, 0.25, 0.2693], ["Si", 0.5, 0.5, 0.2693], ["Si", 0.75, 0.75, 0.2693], ["Si", 0.125, 0.375, 0.2244], ["Si", 0.375, 0.125, 0.2244], ["Si", 0.125, 0.875, 0.2244], ["Si", 0.375, 0.625, 0.2244], ["Si", 0.625, 0.375, 0.2244], ["Si", 0.875, 0.125, 0.2244], ["Si", 0.625, 0.875, 0.2244], ["Si", 0.875, 0.625, 0.2244], ["Si", 0.0, 0.25, 0.1795], ["Si", 0.25, 0.0, 0.1795], ["Si", 0.0, 0.75, 0.1795], ["Si", 0.25, 0.5, 0.1795], ["Si", 0.5, 0.25, 0.1795], ["Si", 0.75, 0.0, 0.1795], ["Si", 0.5, 0.75, 0.1795], ["Si", 0.75, 0.5, 0.1795], ["Si", 0.125, 0.125, 0.1346], ["Si", 0.375, 0.375, 0.1346], ["Si", 0.125, 0.625, 0.1346], ["Si", 0.375, 0.875, 0.1346], ["Si", 0.625, 0.125, 0.1346], ["Si", 0.875, 0.375, 0.1346], ["Si", 0.625, 0.625, 0.1346], ["Si", 0.875, 0.875, 0.1346], ["Si", 0.0006, 0.9978, 0.0867], ["Si", 0.2507, 0.2502, 0.0898], ["Si", 0.9955, 0.5062, 0.09], ["Si", 0.2444, 0.7571, 0.0893], ["Si", 0.5005, 0.0002, 0.0896], ["Si", 0.7536, 0.244, 0.0907], ["Si", 0.5004, 0.4996, 0.0892], ["Si", 0.7519, 0.7489, 0.0875], ["Si", 0.1222, 0.3789, 0.048], ["Si", 0.3766, 0.1272, 0.0442], ["Si", 0.1235, 0.8763, 0.0379], ["Si", 0.3734, 0.6323, 0.0473], ["Si", 0.6308, 0.3699, 0.0473], ["Si", 0.8709, 0.119, 0.0419], ["Si", 0.627, 0.8773, 0.0439], ["Si", 0.8773, 0.6269, 0.04], ["Si", 0.9779, 0.2735, 0.0044], ["Si", 0.2726, 0.99, 0.9957], ["Si", 0.0254, 0.7242, 0.9907], ["Si", 0.2321, 0.5224, 0.0054], ["Si", 0.5315, 0.2269, 0.0019], ["Si", 0.7314, 0.0086, 0.9933], ["Si", 0.4761, 0.7767, 0.0022], ["Si", 0.7653, 0.4749, 0.0005], ["O", 0.3091, 0.3033, 0.635], ["O", 0.1399, 0.3578, 0.894], ["O", 0.5596, 0.4381, 0.6401], ["Y", 0.4534, 0.5545, 0.9223], ["O", 0.375, 0.8822, 0.9885], ["O", 0.6874, 0.5225, 0.9588], ["Zr", 0.5968, 0.6945, 0.534], ["Y", 0.7307, 0.3581, 0.6744], ["O", 0.0845, 0.8851, 0.8403], ["Y", 0.2346, 0.9769, 0.5179], ["Zr", 0.5744, 0.0592, 0.5585], ["O", 0.9924, 0.7577, 0.9401], ["Y", 0.7423, 0.0794, 0.8105], ["Y", 0.2753, 0.2647, 0.5656], ["O", 0.3072, 0.4608, 0.9647], ["O", 0.083, 0.0989, 0.7167], ["O", 0.7338, 0.6245, 0.6761], ["Y", 0.2572, 0.2674, 0.9446], ["Zr", 0.2005, 0.4851, 0.7502], ["Y", 0.2397, 0.3068, 0.8342], ["O", 0.0924, 0.2368, 0.6049], ["O", 0.0317, 0.9956, 0.4977], ["O", 0.5829, 0.4133, 0.7277], ["Y", 0.9208, 0.8808, 0.885], ["O", 0.7403, 0.8931, 0.8463], ["Y", 0.5561, 0.4189, 0.7971], ["O", 0.3825, 0.1107, 0.6941], ["O", 0.8882, 0.1497, 0.7659], ["O", 0.9712, 0.9818, 0.5981], ["O", 0.8992, 0.741, 0.5793], ["O", 0.4604, 0.7898, 0.6796], ["Y", 0.3769, 0.6932, 0.8213], ["O", 0.2329, 0.6763, 0.6326], ["Y", 0.9211, 0.4759, 0.7984], ["O", 0.9919, 0.5531, 0.6379], ["O", 0.478, 0.2828, 0.9562], ["O", 0.7098, 0.9836, 0.7471], ["O", 0.1909, 0.8195, 0.5619], ["O", 0.3598, 0.228, 0.8849], ["O", 0.047, 0.2178, 0.9611], ["O", 0.3669, 0.3707, 0.4683], ["O", 0.7991, 0.3611, 0.6021], ["O", 0.9703, 0.8985, 0.76], ["O", 0.2072, 0.9071, 0.6603], ["O", 0.7316, 0.5021, 0.8154], ["Zr", 0.9156, 0.6182, 0.6968], ["Y", 0.617, 0.3881, 0.5685], ["Y", 0.7478, 0.7848, 0.6279], ["O", 0.5354, 0.4249, 0.8759], ["O", 0.6293, 0.1199, 0.986], ["O", 0.9247, 0.0915, 0.8572], ["Zr", 0.8664, 0.9941, 0.7109], ["O", 0.4977, 0.2261, 0.5624], ["Y", 0.9065, 0.1746, 0.6034], ["O", 0.6035, 0.2248, 0.8228], ["O", 0.969, 0.5061, 0.5064], ["O", 0.3436, 0.4339, 0.7914], ["O", 0.2981, 0.6011, 0.8809], ["O", 0.4225, 0.8492, 0.8597], ["O", 0.141, 0.6303, 0.4681], ["O", 0.7472, 0.9559, 0.6624], ["Y", 0.4491, 0.3002, 0.6834], ["Y", 0.714, 0.7092, 0.8077], ["O", 0.2321, 0.1863, 0.4963], ["O", 0.4373, 0.7225, 0.5656], ["Y", 0.7325, 0.4936, 0.8889], ["O", 0.8876, 0.4265, 0.7233], ["O", 0.2295, 0.4669, 0.567], ["O", 0.2991, 0.7994, 0.4832], ["O", 0.756, 0.0873, 0.5592], ["Y", 0.0935, 0.569, 0.887], ["O", 0.9256, 0.4465, 0.8732], ["Zr", 0.9982, 0.2619, 0.7227], ["O", 0.9322, 0.6993, 0.8489], ["Zr", 0.5616, 0.2337, 0.8907], ["O", 0.5018, 0.5341, 0.5051], ["O", 0.1107, 0.5626, 0.8117], ["O", 0.625, 0.1253, 0.4706], ["Zr", 0.0476, 0.7504, 0.7926], ["O", 0.5194, 0.7282, 0.9543], ["O", 0.6736, 0.8515, 0.5578], ["Y", 0.0583, 0.0534, 0.7971], ["O", 0.5254, 0.9803, 0.6144], ["O", 0.7386, 0.283, 0.9032], ["O", 0.9227, 0.7979, 0.6761], ["O", 0.3314, 0.541, 0.7053], ["O", 0.8829, 0.6584, 0.7649], ["Y", 0.3599, 0.8602, 0.6116], ["O", 0.7259, 0.3241, 0.5059], ["Y", 0.2663, 0.7523, 0.7021], ["Y", 0.9386, 0.2579, 0.8994], ["O", 0.4656, 0.9873, 0.5038], ["O", 0.2397, 0.7635, 0.7763], ["O", 0.1277, 0.6111, 0.981], ["O", 0.8635, 0.8725, 0.4634], ["O", 0.2518, 0.0515, 0.9468], ["Y", 0.5592, 0.0115, 0.6868], ["O", 0.2881, 0.0514, 0.582], ["O", 0.0964, 0.6298, 0.7247], ["O", 0.0778, 0.3295, 0.7844], ["O", 0.6935, 0.5871, 0.5722], ["O", 0.5378, 0.6457, 0.7761], ["Y", 0.5365, 0.5964, 0.6975], ["O", 0.6207, 0.6685, 0.873], ["O", 0.1473, 0.3666, 0.7025], ["O", 0.8775, 0.3763, 0.9841], ["O", 0.5314, 0.0517, 0.8926], ["O", 0.6174, 0.198, 0.6766], ["O", 0.231, 0.112, 0.8231], ["Y", 0.063, 0.808, 0.6189], ["Y", 0.2687, 0.6454, 0.5393], ["Y", 0.331, 0.0195, 0.8755], ["O", 0.7659, 0.9439, 0.9464], ["Y", 0.1926, 0.4779, 0.6383], ["O", 0.8783, 0.1866, 0.6764], ["Y", 0.867, 0.9199, 0.5414], ["Y", 0.2116, 0.1122, 0.6555], ["O", 0.6969, 0.6991, 0.479], ["Y", 0.8936, 0.5324, 0.5724], ["Y", 0.5969, 0.8592, 0.8996]]}, "structure_after_r2scan": {"lattice_angstrom": [[10.88, 0.0, 0.0], [0.0, 10.88, 0.0], [0.0, 0.0, 30.302]], "sites_fractional": [["Si", 0.9796, 0.9733, 0.4476], ["Si", 0.2737, 0.2594, 0.4522], ["Si", 0.0294, 0.5282, 0.4565], ["Si", 0.2341, 0.7345, 0.4405], ["Si", 0.5236, 0.0218, 0.4533], ["Si", 0.7195, 0.2443, 0.4585], ["Si", 0.4658, 0.483, 0.4519], ["Si", 0.7702, 0.7686, 0.4388], ["Si", 0.124, 0.3725, 0.4108], ["Si", 0.3805, 0.1243, 0.4058], ["Si", 0.1187, 0.8748, 0.4001], ["Si", 0.3734, 0.6196, 0.4008], ["Si", 0.6198, 0.3784, 0.4088], ["Si", 0.8712, 0.1348, 0.4115], ["Si", 0.622, 0.8826, 0.4031], ["Si", 0.888, 0.6213, 0.4041], ["Si", 0.9992, 0.2508, 0.3626], ["Si", 0.2526, 0.0021, 0.3596], ["Si", 0.9989, 0.7472, 0.3563], ["Si", 0.2443, 0.4931, 0.3594], ["Si", 0.5022, 0.2525, 0.3599], ["Si", 0.753, 0.008, 0.3605], ["Si", 0.5004, 0.7506, 0.359], ["Si", 0.75, 0.4986, 0.3615], ["Si", 0.125, 0.125, 0.3142], ["Si", 0.375, 0.375, 0.3142], ["Si", 0.125, 0.625, 0.3142], ["Si", 0.375, 0.875, 0.3142], ["Si", 0.625, 0.125, 0.3142], ["Si", 0.875, 0.375, 0.3142], ["Si", 0.625, 0.625, 0.3142], ["Si", 0.875, 0.875, 0.3142], ["Si", 0.0, 0.0, 0.2693], ["Si", 0.25, 0.25, 0.2693], ["Si", 0.0, 0.5, 0.2693], ["Si", 0.25, 0.75, 0.2693], ["Si", 0.5, 0.0, 0.2693], ["Si", 0.75, 0.25, 0.2693], ["Si", 0.5, 0.5, 0.2693], ["Si", 0.75, 0.75, 0.2693], ["Si", 0.125, 0.375, 0.2244], ["Si", 0.375, 0.125, 0.2244], ["Si", 0.125, 0.875, 0.2244], ["Si", 0.375, 0.625, 0.2244], ["Si", 0.625, 0.375, 0.2244], ["Si", 0.875, 0.125, 0.2244], ["Si", 0.625, 0.875, 0.2244], ["Si", 0.875, 0.625, 0.2244], ["Si", 0.0, 0.25, 0.1795], ["Si", 0.25, 0.0, 0.1795], ["Si", 0.0, 0.75, 0.1795], ["Si", 0.25, 0.5, 0.1795], ["Si", 0.5, 0.25, 0.1795], ["Si", 0.75, 0.0, 0.1795], ["Si", 0.5, 0.75, 0.1795], ["Si", 0.75, 0.5, 0.1795], ["Si", 0.125, 0.125, 0.1346], ["Si", 0.375, 0.375, 0.1346], ["Si", 0.125, 0.625, 0.1346], ["Si", 0.375, 0.875, 0.1346], ["Si", 0.625, 0.125, 0.1346], ["Si", 0.875, 0.375, 0.1346], ["Si", 0.625, 0.625, 0.1346], ["Si", 0.875, 0.875, 0.1346], ["Si", 0.0015, 0.9972, 0.0864], ["Si", 0.2511, 0.2493, 0.0893], ["Si", 0.9945, 0.506, 0.0901], ["Si", 0.2465, 0.755, 0.0891], ["Si", 0.5002, 0.0001, 0.0891], ["Si", 0.7547, 0.2427, 0.0906], ["Si", 0.5001, 0.4993, 0.0894], ["Si", 0.7513, 0.7496, 0.0874], ["Si", 0.1195, 0.3764, 0.0483], ["Si", 0.3771, 0.1274, 0.0424], ["Si", 0.1261, 0.8739, 0.0379], ["Si", 0.3728, 0.6283, 0.0461], ["Si", 0.6305, 0.3695, 0.0481], ["Si", 0.8712, 0.1178, 0.0412], ["Si", 0.6249, 0.8761, 0.0431], ["Si", 0.8758, 0.6264, 0.0397], ["Si", 0.9778, 0.2728, 0.0031], ["Si", 0.2765, 0.9836, 0.9949], ["Si", 0.0257, 0.7228, 0.9918], ["Si", 0.2274, 0.5181, 0.0054], ["Si", 0.5342, 0.2301, 0.001], ["Si", 0.7286, 0.0093, 0.993], ["Si", 0.4769, 0.771, 0.0008], ["Si", 0.7649, 0.4719, 0.001], ["O", 0.3175, 0.2989, 0.6392], ["O", 0.1541, 0.3429, 0.891], ["O", 0.5841, 0.4144, 0.6395], ["Y", 0.4686, 0.5253, 0.9299], ["O", 0.3794, 0.8777, 0.9845], ["O", 0.6852, 0.5132, 0.9582], ["Zr", 0.6094, 0.6807, 0.5342], ["Y", 0.7522, 0.3431, 0.676], ["O", 0.1063, 0.8712, 0.8396], ["Y", 0.2419, 0.9712, 0.5187], ["Zr", 0.5851, 0.0463, 0.5585], ["O", 0.9907, 0.7634, 0.9422], ["Y", 0.7524, 0.0612, 0.811], ["Y", 0.2885, 0.2586, 0.5681], ["O", 0.2961, 0.4515, 0.964], ["O", 0.1252, 0.1071, 0.7228], ["O", 0.7519, 0.6133, 0.6752], ["Y", 0.2633, 0.2564, 0.9436], ["Zr", 0.2368, 0.5097, 0.7534], ["Y", 0.2518, 0.2907, 0.831], ["O", 0.1108, 0.2157, 0.6039], ["O", 0.0392, 0.9892, 0.4968], ["O", 0.599, 0.4017, 0.7276], ["Y", 0.9364, 0.8716, 0.8838], ["O", 0.7533, 0.8818, 0.8476], ["Y", 0.5754, 0.4056, 0.7974], ["O", 0.4031, 0.0977, 0.6923], ["O", 0.8945, 0.118, 0.7626], ["O", 0.9834, 0.9637, 0.5971], ["O", 0.9133, 0.7261, 0.5791], ["O", 0.4818, 0.7869, 0.6814], ["Y", 0.4179, 0.6731, 0.8285], ["O", 0.2522, 0.6763, 0.6368], ["Y", 0.9375, 0.4609, 0.8002], ["O", 0.0134, 0.5478, 0.6387], ["O", 0.4864, 0.2951, 0.9552], ["O", 0.7238, 0.9465, 0.7498], ["O", 0.2077, 0.807, 0.5622], ["O", 0.3712, 0.2183, 0.8843], ["O", 0.0484, 0.2208, 0.9593], ["O", 0.3685, 0.3726, 0.4666], ["O", 0.825, 0.3455, 0.6038], ["O", 0.0016, 0.8838, 0.758], ["O", 0.2185, 0.9028, 0.6605], ["O", 0.7491, 0.4903, 0.8162], ["Zr", 0.934, 0.6074, 0.6979], ["Y", 0.6454, 0.3648, 0.5705], ["Y", 0.765, 0.7763, 0.6288], ["O", 0.5501, 0.4165, 0.8755], ["O", 0.6299, 0.1235, 0.983], ["O", 0.9341, 0.0737, 0.8559], ["Zr", 0.877, 0.9755, 0.713], ["O", 0.512, 0.214, 0.5643], ["Y", 0.9245, 0.1563, 0.6053], ["O", 0.6155, 0.2125, 0.8225], ["O", 0.9792, 0.4997, 0.5052], ["O", 0.3645, 0.4236, 0.7927], ["O", 0.3206, 0.5824, 0.8836], ["O", 0.4384, 0.843, 0.8595], ["O", 0.1466, 0.6274, 0.4661], ["O", 0.7623, 0.9488, 0.6623], ["Y", 0.4728, 0.2868, 0.6825], ["Y", 0.7372, 0.7029, 0.8074], ["O", 0.2422, 0.1852, 0.4976], ["O", 0.4523, 0.7123, 0.5672], ["Y", 0.7456, 0.4867, 0.8892], ["O", 0.9027, 0.4149, 0.7244], ["O", 0.2427, 0.4647, 0.5701], ["O", 0.3027, 0.7989, 0.4816], ["O", 0.7666, 0.0764, 0.5593], ["Y", 0.1207, 0.5471, 0.8894], ["O", 0.9405, 0.444, 0.8759], ["Zr", 0.0179, 0.2517, 0.7279], ["O", 0.9415, 0.695, 0.8462], ["Zr", 0.574, 0.225, 0.8901], ["O", 0.4871, 0.5522, 0.4997], ["O", 0.1236, 0.5415, 0.8132], ["O", 0.6305, 0.1218, 0.4681], ["Zr", 0.066, 0.7366, 0.7933], ["O", 0.5231, 0.7155, 0.954], ["O", 0.688, 0.8362, 0.5589], ["Y", 0.0727, 0.0446, 0.7977], ["O", 0.5402, 0.9683, 0.6146], ["O", 0.7535, 0.2742, 0.9], ["O", 0.9332, 0.7873, 0.6757], ["O", 0.3558, 0.5455, 0.7042], ["O", 0.9015, 0.6452, 0.7648], ["Y", 0.3718, 0.852, 0.6109], ["O", 0.7358, 0.3162, 0.5041], ["Y", 0.2882, 0.7571, 0.7035], ["Y", 0.953, 0.2483, 0.8947], ["O", 0.4752, 0.9813, 0.503], ["O", 0.2718, 0.71, 0.7784], ["O", 0.126, 0.6085, 0.9796], ["O", 0.8666, 0.8722, 0.4621], ["O", 0.2526, 0.0442, 0.9458], ["Y", 0.5742, 0.9938, 0.6872], ["O", 0.3056, 0.0421, 0.5818], ["O", 0.1126, 0.6394, 0.724], ["O", 0.0563, 0.281, 0.7965], ["O", 0.7095, 0.5636, 0.5677], ["O", 0.5633, 0.6332, 0.775], ["Y", 0.559, 0.5912, 0.701], ["O", 0.6294, 0.6615, 0.87], ["O", 0.1586, 0.3809, 0.7148], ["O", 0.8764, 0.3757, 0.9841], ["O", 0.5448, 0.0433, 0.8925], ["O", 0.642, 0.1819, 0.6797], ["O", 0.2502, 0.0962, 0.8221], ["Y", 0.0785, 0.792, 0.6196], ["Y", 0.2906, 0.6346, 0.5361], ["Y", 0.3436, 0.0086, 0.8761], ["O", 0.764, 0.9413, 0.9471], ["Y", 0.2131, 0.4793, 0.6424], ["O", 0.9099, 0.1705, 0.6782], ["Y", 0.8784, 0.9059, 0.541], ["Y", 0.2276, 0.1047, 0.6573], ["O", 0.7026, 0.6987, 0.4784], ["Y", 0.9132, 0.5206, 0.5725], ["Y", 0.6094, 0.8488, 0.901]]}, "definitions": "The barrier for holes is the channel's valence edge less the insulator's, and that for electrons is the insulator's conduction edge less the channel's. By our own rule, the glass's valence edge passes over one filled level for every 20 anions, which in oxides usually puts it 0.2 to 0.7 eV under the highest, and with nitrogen can put it further. Its conduction edge passes over up to as many empty levels that are spread over fewer than ten atoms.", "run_times": ["r²SCAN and HSE06 on the channel's crystal in our DFT code (8 atoms): 26 s on 16 vCPUs (Intel Xeon).", "melt, quench and vibrations of the glass with PET-MAD, 6 runs (104 atoms): 812 to 2,100 s each on 4 vCPUs (AMD EPYC, Intel Xeon).", "r²SCAN relaxation of the glass in our DFT code, 6 runs (104 atoms): 89 to 534 s each on 16 vCPUs (AMD EPYC).", "levels of the glass in our DFT code, once with HSE06 and twice with dielectric-dependent PBE0, 6 runs (104 atoms): 220 to 393 s each on 16 vCPUs (AMD EPYC).", "melt and quench of the insulator on the channel with PET-MAD, 10 runs (208 atoms): 430 to 1,037 s each on 16 vCPUs (AMD EPYC, Intel Xeon).", "r²SCAN relaxation of the stack in our DFT code, 10 runs (208 atoms): 125 to 345 s each on 16 vCPUs (Intel Xeon)."]}